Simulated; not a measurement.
{"formula": "Ca2ScPt7As3", "space_group": "I-4m2", "property": "plasma frequency and Fermi velocity", "method": {"name": "r²SCAN", "program": "The DFT code and BoltzTraP2 26.3.1", "known_error": "In our tests on 28 metals, its plasma frequencies missed the measured ones by 13% in the median and were mostly too high, most of all in the magnets Fe and FeSn, at 1.7 and 2.6 times the measured."}, "notes": ["BoltzTraP2 interpolated the bands from 106 irreducible k-points. The sums over the Fermi surface are at 300 K, without spin–orbit coupling. The plasma frequency is Drude's, unscreened. All electrons are taken to have one mean free path λ, which isn't calculated. Correlations that make electrons heavier are left out."], "values": {"plasma_frequency_eV": 2.52, "rms_fermi_velocity_1e5_m_per_s": 3.83, "resistivity_times_mean_free_path_1e-16_ohm_m2": 33.1, "lowest_plasma_frequency_eV": 2.11, "highest_plasma_frequency_eV": 2.7, "resistivity_times_mean_free_path_along_best_axis_1e-16_ohm_m2": 27.1, "resistivity_times_mean_free_path_along_worst_axis_1e-16_ohm_m2": 59.5}, "structure": {"cell": {"a": 4.094, "c": 28.344}, "sites": [["Ca", "4e", 0, 0, 0.1658], ["Sc", "2a", 0, 0, 0], ["Pt", "2b", 0, 0, 0.5], ["Pt", "4e", 0, 0, 0.2957], ["Pt", "4f", 0, 0.5, 0.0684], ["Pt", "4f", 0, 0.5, 0.5699], ["As", "2c", 0, 0.5, 0.25], ["As", "4e", 0, 0, 0.3796]], "relaxed_in": "r²SCAN", "starting_structure": "a calculated one, made by putting other elements into a structure from the Materials Project or the Crystallography Open Database and relaxing it with the learned potential PET-OMat"}, "ground_state": {"method": "r²SCAN", "program": "dft", "energy_above_hull_meV_per_atom": 0, "magnetic_order": "none"}, "notes_on_the_results": {"notes": ["The plasma frequency is 2.70 eV in the ab plane and 2.11 along c, with a root mean square of 2.52. On their own k-mesh, these sums have 0.30 states per eV and atom at the Fermi level.", "The resistivity times λ is 27.1 × 10⁻¹⁶ Ω m² in the ab plane and 59.5 along c, with a harmonic mean of 33.1."]}, "run_times": {"this_property": ["r²SCAN single point with band energies (13 atoms, 200 k-points, bands at 45 k-points): 36 s on 4 vCPUs (AMD EPYC).", "r²SCAN single point with band energies, 2 runs (13 atoms, 200 k-points): 20 s (bands at 106 k-points) and 51 s (bands at 320 k-points) on 16 vCPUs (AMD EPYC).", "BoltzTraP2, band interpolation and Boltzmann transport, 2 runs (13 atoms, 8 bands): 4 s (45 irreducible k-points) and 4 s (106 irreducible k-points) on 4 vCPUs (AMD EPYC).", "Together these used 22 vCPU-minutes."]}}